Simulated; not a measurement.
{"formula": "Mg5Rh6Al", "space_group": "Immm", "property": "orbital make-up of the electronic states", "method": {"name": "r²SCAN, with Löwdin's projections of the states", "program": "our DFT code", "known_error": "In our tests on 61 crystals, our DFT code and VASP agreed within 0.05 eV on a centre and 1 point on a share nine times in ten, but another choice of orbitals often changes a share by 10 to 60% of itself, and typically moves a centre by 0.1 eV, or by 0.3 for an early metal's d and 0.7 for a metal's p."}, "notes": ["Our DFT code projects the states on free atoms' orbitals, made orthogonal by Löwdin's method, and our own script averages over energy, so counts and shares are approximate.", "A shell's centre is the mean energy of the middle 80% of its filled states, over all its element's atoms, and its marks are the means around their 10% and 90% points. Its count includes its share of the bonds, so a formally empty shell has one too.", "Energies are from the Fermi level, and states are counted down to −12 eV, or −17 for Al 3p. A shell may have gaps between its marks, so its centre is a mean and needn't be a level. Weight in a distant band can pull a mark far out, and the centre too.", "Densities of states are of both spins, and are converged to about 5%, except beside narrow peaks and in dips. Those at the Fermi level are averaged over about 0.1 eV, so beside a steep edge they take in its tail.", "The rest of the states lies in shells that aren't named, such as most elements' outer s, or in no orbital, as between the atoms. Most metals' empty p shells aren't projected on, so their neighbours' counts and shares take in part of that weight."], "values": {"filled_shells": {"Rh 4d": {"electrons_per_atom": 8.8, "centre_eV": -1.89, "lower_mark_eV": -3.6, "upper_mark_eV": -0.6}, "Al 3p": {"electrons_per_atom": 2.3, "centre_eV": -3.33, "lower_mark_eV": -5.2, "upper_mark_eV": -0.7}}, "states_at_the_fermi_level_per_eV_per_atom": 0.41, "mean_states_per_eV_per_atom_in_ranges_from_the_fermi_level": {"−1.5 to 0 eV": 1.36, "−0.3 to 0 eV": 0.52, "0 to 0.3 eV": 0.38, "0 to 1.5 eV": 0.23}, "shares_at_the_fermi_level_percent": {"Rh 4d": 61, "Al 3p": 7, "the rest": 31}, "states_at_the_fermi_level_per_eV_per_atom_of_its_element": {"Rh 4d": 0.5, "Al 3p": 0.36}}, "structure": {"cell": {"a": 4.333, "b": 6.154, "c": 12.998}, "sites": [["Mg", "2a", 0, 0, 0], ["Mg", "4i", 0, 0, 0.3293], ["Mg", "4j", 0.5, 0, 0.1653], ["Rh", "4h", 0, 0.2372, 0.5], ["Rh", "8l", 0, 0.2566, 0.1623], ["Al", "2d", 0.5, 0, 0.5]], "relaxed_in": "r²SCAN", "starting_structure": "a calculated one from the Alexandria database"}, "ground_state": {"method": "r²SCAN", "program": "our DFT code", "energy_above_hull_meV_per_atom": 0, "magnetic_order": "none"}, "notes_on_the_results": {"notes": ["Within 1.5 eV of the Fermi level the density of states, per eV and atom and averaged over about 0.1 eV, is highest (2.04) at −1.05 eV. It stays above half of that from −1.88 to −0.38 eV, which reaches beyond those 1.5 eV. Within 1.5 eV of the Fermi level it is lowest (0.13) at +1.10 eV."]}, "run_times": {"this_property": ["Our DFT code, r²SCAN single point with density of states (12 atoms, 9×9×9 k-mesh, 16×16×16 k-mesh for the density of states): 45 s on 16 vCPUs (AMD EPYC)."]}}